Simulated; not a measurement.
{"formula": "CaSn4Te5", "space_group": "Immm", "property": "Seebeck coefficient against doping and temperature", "of": {"carriers": "electrons"}, "method": {"name": "Boltzmann equation at a constant relaxation time, on r²SCAN's bands with spin–orbit coupling and without rVV10", "program": "The DFT code and BoltzTraP2 26.3.1", "known_error": "In our tests on 18 doped crystals with gaps under 1 eV in r²SCAN, it missed 76 measured coefficients by 24 μV/K in the median, and nine in ten by under 100. Our checks add no k-points between the lines that a note describes, so a value can occasionally be off by several times what they show, above all where many bands cross near an edge, as in a supercell."}, "notes": ["The undoped values hang on the gap, and the coefficient above all on the assumption that electrons and holes have the same relaxation time. At 300 K they hold only for a perfect crystal, since a real one's defects can outnumber so few carriers.", "Each mass is that of one parabolic band with as many electrons and the same conductivity or Seebeck coefficient. Those are of the electrons alone, and count the undoped crystal's own among them.", "The values without an axis are for grains of all orientations side by side.", "While one sign of carrier conducts, the coefficient depends on how the relaxation time changes with energy, and not on its length. The second set of values has scattering in proportion to the density of states, which in doped crystals missed measurements by more, nearly always falling short, and sometimes had the wrong sign.", "Doping only moves the Fermi level in the static crystal's bands, which is crude at 10²¹ per cm³. Phonon drag and polarons are left out, and whether the crystal can be so doped or so heated isn't calculated.", "The remaining notes are on the crystal's structure and ground state.", "The ground state's two gaps alone don't show whether spin–orbit coupling has inverted the bands.", "With spin–orbit coupling a gap in r²SCAN+rVV10 is usually too narrow, unless the bands are inverted, so it needn't be nearer the real one than the gap without."], "caution": "Some of these results are doubtful; see the notes after them.", "structure": {"cell": {"a": 4.485, "b": 6.333, "c": 22.481}, "sites": [["Ca", "2a", 0, 0, 0], ["Sn", "4i", 0, 0, 0.2009], ["Sn", "4i", 0, 0, 0.3999], ["Te", "2d", 0.5, 0, 0.5], ["Te", "4j", 0.5, 0, 0.1003], ["Te", "4j", 0.5, 0, 0.3005]], "relaxed_in": "r²SCAN+rVV10", "starting_structure": "a calculated one from the Alexandria database"}, "values": {"net_doping_per_cm3": [1e+18, 1e+19, 1e+20, 1e+21], "seebeck_coefficient_microvolt_per_K": {"300 K": [-320, -183, -97, -44], "600 K": [-219, -321, -178, -91], "900 K": [9, -234, -249, -134]}, "seebeck_coefficient_with_scattering_by_density_of_states_microvolt_per_K": {"300 K": [-207, -51, -22, 8], "600 K": [66, -144, -46, -1], "900 K": [131, 32, -80, -20]}, "seebeck_coefficient_by_axis_microvolt_per_K": {"a": {"300 K": [-304, -163, -94, -52], "600 K": [-122, -308, -182, -102], "900 K": [90, -172, -257, -143]}, "b": {"300 K": [-332, -197, -99, -35], "600 K": [-284, -329, -175, -73], "900 K": [-51, -267, -238, -112]}, "c": {"300 K": [-308, -164, -89, -73], "600 K": [-159, -311, -189, -145], "900 K": [38, -229, -292, -190]}}, "conductivity_over_relaxation_time_1e18_per_ohm_m_s": {"300 K": [0.21, 1.8, 14, 79], "600 K": [0.26, 1.4, 12, 76], "900 K": [1.3, 1.6, 10, 72]}, "conductivity_over_relaxation_time_by_axis_1e18_per_ohm_m_s": {"a": {"300 K": [0.2, 1.6, 9.9, 67], "600 K": [0.24, 1.1, 8.9, 65], "900 K": [1.4, 1.4, 7.9, 62]}, "b": {"300 K": [0.36, 3.2, 27, 140], "600 K": [0.44, 2.6, 23, 130], "900 K": [2.1, 2.9, 19, 120]}, "c": {"300 K": [0.082, 0.66, 3.9, 27], "600 K": [0.094, 0.46, 3.6, 31], "900 K": [0.51, 0.59, 3.5, 34]}}, "undoped_seebeck_coefficient_microvolt_per_K": {"300 K": 113, "600 K": 62, "900 K": 44}, "undoped_seebeck_coefficient_with_scattering_by_density_of_states_microvolt_per_K": {"300 K": 289, "600 K": 197, "900 K": 136}, "undoped_seebeck_coefficient_by_axis_microvolt_per_K": {"a": {"300 K": 186, "600 K": 155, "900 K": 120}, "b": {"300 K": 49, "600 K": -19, "900 K": -15}, "c": {"300 K": 152, "600 K": 120, "900 K": 73}}, "undoped_conductivity_over_relaxation_time_1e18_per_ohm_m_s": {"300 K": 0.0053, "600 K": 0.24, "900 K": 1.3}, "undoped_conductivity_over_relaxation_time_by_axis_1e18_per_ohm_m_s": {"a": {"300 K": 0.0058, "600 K": 0.26, "900 K": 1.4}, "b": {"300 K": 0.0079, "600 K": 0.37, "900 K": 2.1}, "c": {"300 K": 0.0022, "600 K": 0.095, "900 K": 0.52}}, "undoped_carriers_of_each_sign_per_cm3": {"300 K": 9100000000000000.0, "600 K": 6.1e+17, "900 K": 4.8e+18}, "fermi_level_above_the_conduction_band_bottom_eV": {"300 K": [-0.02, 0.06, 0.17, 0.38], "600 K": [-0.12, -0.01, 0.13, 0.36], "900 K": [-0.17, -0.11, 0.07, 0.33]}, "conductivity_mass_in_electron_masses": {"300 K": [0.13, 0.16, 0.21, 0.35], "600 K": [0.19, 0.2, 0.24, 0.37], "900 K": [0.26, 0.26, 0.28, 0.39]}, "seebeck_mass_in_electron_masses": {"300 K": [0.26, 0.38, 0.75, 1.5], "600 K": [0.59, 0.63, 0.85, 1.6], "900 K": [0.92, 0.93, 1.1, 1.7]}, "highest_power_factor_over_relaxation_time_1e10_W_per_m_K2_s": {"300 K": 16, "600 K": 63, "900 K": 130}, "doping_at_that_power_factor_per_cm3": {"300 K": 1e+21, "600 K": 1e+21, "900 K": 1e+21}, "seebeck_coefficient_at_that_power_factor_microvolt_per_K": {"300 K": -44, "600 K": -91, "900 K": -134}, "with_a_coefficient_of_at_least_100_microvolt_per_K": {"highest_power_factor_over_relaxation_time_1e10_W_per_m_K2_s": {"300 K": 13, "600 K": 56}, "doping_at_that_power_factor_per_cm3": {"300 K": 8e+19, "600 K": 7e+20}, "seebeck_coefficient_at_that_power_factor_microvolt_per_K": {"300 K": -107, "600 K": -101}}, "gap_of_these_bands_eV": 0.27}, "ground_state": {"method": "r²SCAN+rVV10", "program": "dft", "energy_above_hull_meV_per_atom": 19, "magnetic_order": "none"}, "notes_on_the_results": {"notes": ["The undoped crystal's own electrons and holes change the coefficient by 10 μV/K or more up to 10¹⁸ per cm³ at 600 K and up to 10¹⁹ at 900 K, and the second set's often at heavier doping and lower temperature too. Those values, of which some even have their sign reversed, hang on the gap, and on giving electrons and holes the same relaxation time. r²SCAN usually makes a gap too narrow. HSE06 gives these bands a gap of 0.40 eV.", "The bands have a gap of 0.27 eV, against a gap of 0.47 eV without spin–orbit coupling.", "Within 0.3 eV of their bottom, the conduction bands have minima at a point near k = (0, 0.44, 0.01) (2 valleys) and at the zone-boundary point k = (0.5, 0.5, 0) (2 valleys, 0.11 eV higher). Here k is in the reciprocal axes of the conventional cell. Valleys with a barrier of under 15 meV between them count as one. Where two bands cross, the interpolation can make the crossing look like a valley.", "The sums count the calculated bands' states within 1.2 eV of the band edges, with BoltzTraP2's limit on the Fermi function's argument (fd._FD_XMAX) set to 60. For the second set, our script finds the mean squared velocity at each energy in bins of 0.005 meV, on up to eight randomly shifted k-meshes.", "BoltzTraP2 interpolated the bands from 1,936 k-points that symmetry leaves distinct, and misses further points near the edges by about 1 meV. The crystal's lattice planes lie up to 11.2 Å apart, so each k-point near a band edge was put on a line of 16 across the zone, at right angles to those planes. As a check, the sums were repeated with lines of half as many, and with a Fourier series that is smoother from one line to the next, and on a coarser mesh of the interpolated bands, each time with other random shifts. That changes the given tables of Seebeck coefficients and conductivities by 3% or less, with a coefficient's size taken as at least 86 μV/K and at most 500.", "The highest power factor is sought among the dopings of 10¹⁷ to 10²¹ per cm³ that give the coefficient the carriers' own sign, and leave the Fermi level within 0.5 eV of the gap. At 300, 600 and 900 K it is still rising at one of those limits. At 300 and 600 K its coefficient is under 100 μV/K in size, so the carriers' own conduction of heat would leave a poor thermoelectric.", "The remaining notes are on the crystal's structure and ground state.", "In r²SCAN+rVV10, a gap as narrow as this crystal's is often half the real one, or less."]}, "run_times": {"this_property": ["r²SCAN single point, 2 runs (10 atoms): 8 s (25 k-points) and 14 s (120 k-points) on 4 vCPUs (AMD EPYC).", "r²SCAN single point with band energies (10 atoms, 80 k-points, bands at 92 k-points): 14 s on 16 vCPUs (AMD EPYC).", "r²SCAN single point with band energies, 3 runs (10 atoms, 80 k-points): from 15 s (bands at 17 k-points) to 24 s (bands at 43 k-points) on 4 vCPUs (AMD EPYC), summing to 62 s.", "r²SCAN+SOC single point with band energies, 5 runs (10 atoms, 64 k-points): from 43 s (bands at 32 k-points) to 1.9 min (bands at 156 k-points) on 16 vCPUs (Intel Xeon), summing to 6.8 min.", "r²SCAN+SOC single point with band energies, 6 runs (10 atoms, 64 k-points): from 87 s to 8.6 min (both of those: bands at 230 k-points) on 16 vCPUs (Intel Xeon), summing to 27 min.", "BoltzTraP2, band interpolation and Boltzmann transport, 4 runs (10 atoms, 10 bands): from 28 s (1,234 irreducible k-points) to 64 s (1,936 irreducible k-points) on 4 vCPUs (AMD EPYC), summing to 2.9 min.", "BoltzTraP2, band interpolation and search for valleys (10 atoms, 10 bands, 563 irreducible k-points): 8 s on 4 vCPUs (AMD EPYC).", "Together these used 9.5 vCPU-hours."]}}